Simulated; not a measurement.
{"material": "Pnma TiSi(001) on P6₃/mmc Re(0001)", "family": "joints between two conductors", "design": {"substrate": "Re", "film": "TiSi", "fit": 1}, "method": "One abrupt interface between two stoichiometric slabs in vacuum, at 0 K, with the film strained to the substrate. Indices are on the axes of each space group's standard setting. Each crystal was relaxed beforehand in r²SCAN+rVV10 in VASP. The learned potential PET-MAD ranked its faces and endings, and with D3 chose the arrangement, and but for magnetic metals and some other magnets set the film's thinning and inner displacements and each slab's far face, which DFT holds as they are. r²SCAN+rVV10 in our DFT code (PAW, 480 eV, dipole correction) relaxed up to 6 Å on each side of the interface, and the same atoms of each slab alone, for up to three pairs of endings. The values are those of the pair with the highest work of separation less the cost of its two cuts, which is the potential's less what the bare slabs gain in DFT.", "check_against_measurements": {"summary": "The works were compared with published values for 30 pairs. The 6 pairs of solid elements, whose values rest on estimated surface energies, were 0.27 J/m² off (root mean square), but the 24 of a metal on a carbide, nitride or boride, mostly measured as liquid drops and then raised by 28% (the median by which the solid metals' calculated surface energies exceed their liquids' measured surface tensions), were 1.3 J/m² too high on average, and their differences hardly beat predicting none (1.15 against 1.26 J/m²). The work functions of 41 faces, nearly all of elements, were 0.31 eV off, and 0.11 eV too low on average. Works between other compounds, and the distance, are unchecked. About a fifth of the library was added after this comparison: most of its magnets, ordered alloys and semimetals, every crystal of over 24 atoms, and those with Pr, Nd or a noble gas.", "properties": {"work of separation": {"bar": "missed, with an error in a change of 1.18 J/m², against a bar of 0.45 and 1.44 for predicting no change", "least_change_taken_as_resolved": "1.45 J/m²"}, "contact potential": {"bar": "missed, with an error in a change of 0.41 eV, against a bar of 0.30 and 0.82 for predicting no change", "least_change_taken_as_resolved": "0.45 eV"}}}, "warnings": ["Nothing tests how far the two crystals would react in time, or whether this interface could be grown. Other faces, endings or oxygen contents can give very different values."], "substrate": {"formula": "Re", "space_group": "P6_3/mmc", "lattice_lengths_A": [2.751, 2.751, 4.448], "face": "(0001)", "cells_in_the_ending": 1, "outer_planes_before_relaxing": "Re, Re at 2.2 Å", "bare_work_function_eV": 5.09}, "film": {"formula": "TiSi", "space_group": "Pnma", "lattice_lengths_A": [6.5, 3.627, 4.988], "face": "(001)", "cells_in_the_ending": 1, "outer_planes_before_relaxing": "TiSi, TiSi at 1.2 Å, TiSi at 2.5 Å", "on_the_relaxed_bare_face": "each element's outermost atom lies at a depth of 0.0 Å for Si and 0.1 Å for Ti", "note": "The lattice lengths are the unstrained crystal's, and the bare levels the strained film's.", "bare_work_function_eV": 3.95}, "fit": "2 cells of TiSi(001) on 7 of Re(0001), with [1-10] along [5-4-10], in 45.9 Å² and 82 atoms; the film is strained by +0.3% and −3.0% in the plane and +0.5% along its normal", "values": {"work_of_separation_J_per_m2": 4.22, "shortest_distance_across_A": 2.42, "contact_potential_eV": -1.14}, "standard_errors": {}, "definitions": {"work_of_separation_J_per_m2": "The energy to part the interface into two relaxed slabs, with the film still strained.", "shortest_distance_across_A": "The shortest distance between an atom of the substrate and one of the film.", "contact_potential_eV": "The film's work function less the substrate's, on the bare faces that join."}, "search": ["the learned potential PET-MAD, with D3's dispersion, relaxed 32 placings, and has a work of separation of 4.86 J/m² for this one", "Re ends, before relaxing and in one cell of its face, in Re, Re at 2.2 Å", "TiSi ends, before relaxing and in one cell of its face, in TiSi, TiSi at 1.2 Å, TiSi at 2.5 Å"], "other_endings": [], "bonding": "shortest distance across 2.42 Å (Si–Re, the film's atom first); contacts within 1.17 times their covalent radii and 0.7 Å of both atoms' shortest: Si–Re 21.8 per nm² at 2.42–2.65 Å, Ti–Re 19.6 per nm² at 2.55–3.17 Å", "structure": {"cell_A": [[-1.375, 7.147, 0.0], [-5.502, -4.765, 0.0], [0.0, 0.0, 38.4]], "symbols": "Re Re Re Re Re Re Re Re Re Re Re Re Re Re Re Re Re Re Re Re Re Re Re Re Re Re Re Re Re Re Re Re Re Re Re Re Re Re Re Re Re Re Ti Si Si Ti Ti Si Si Ti Ti Si Si Ti Ti Si Si Ti Ti Si Si Ti Ti Si Si Ti Ti Si Si Ti Ti Si Si Ti Ti Si Si Ti Ti Si Si Ti", "substrate_atoms": 42, "positions_from_the_learned_potential_A": [[-4.13, -0.79, 7.17], [-2.75, -1.59, 9.29], [-4.13, -0.79, 11.55], [-2.76, -1.6, 13.78], [-4.14, -0.79, 16.02], [-2.74, -1.58, 18.13], [-5.5, 1.59, 7.17], [-4.13, 0.79, 9.29], [-5.5, 1.59, 11.55], [-4.12, 0.79, 13.76], [-5.52, 1.58, 15.97], [-4.07, 0.93, 18.12], [-2.75, 1.59, 7.17], [-1.38, 0.79, 9.29], [-2.75, 1.59, 11.55], [-1.37, 0.79, 13.76], [-2.76, 1.62, 15.93], [-1.43, 0.86, 18.04], [-4.13, 3.97, 7.17], [-2.75, 3.18, 9.29], [-4.13, 3.97, 11.55], [-2.74, 3.19, 13.71], [-4.08, 3.95, 16.02], [-2.75, 3.35, 18.88], [-5.5, -3.18, 7.17], [-5.5, 3.18, 9.29], [-5.5, -3.18, 11.55], [-5.5, 3.18, 13.77], [-5.49, -3.14, 15.99], [-5.52, 3.16, 18.08], [-1.38, 3.97, 7.17], [-5.5, -1.59, 9.29], [-1.38, 3.97, 11.55], [-5.51, -1.58, 13.76], [-1.39, 3.93, 16.07], [-5.47, -1.55, 18.33], [-1.38, -0.79, 7.17], [-1.38, 5.56, 9.29], [-1.38, -0.79, 11.55], [-1.37, 5.54, 13.77], [-1.36, -0.8, 16.0], [-1.35, 5.53, 18.16], [-6.16, -0.61, 31.14], [-3.12, 4.23, 31.23], [-0.99, 1.77, 30.28], [-3.96, -3.14, 30.05], [-2.54, 3.55, 28.76], [-5.5, -1.37, 28.73], [-4.82, 3.41, 27.63], [-0.48, 1.17, 27.59], [-6.04, -0.74, 26.29], [-3.07, 4.17, 26.22], [-1.01, 1.79, 25.15], [-3.98, -3.12, 25.1], [-2.54, 3.56, 23.82], [-5.51, -1.35, 23.7], [-4.84, 3.32, 22.68], [-0.49, 1.19, 22.59], [-6.1, -0.68, 21.21], [-3.06, 4.14, 21.32], [-1.01, 1.84, 20.19], [-3.95, -2.93, 20.35], [-3.4, 1.78, 31.14], [-5.87, 1.85, 31.23], [-3.75, -0.61, 30.28], [-1.21, -0.76, 30.05], [-5.29, 1.17, 28.76], [-2.75, 1.02, 28.73], [-2.07, 5.79, 27.63], [-3.23, -1.21, 27.59], [-3.29, 1.65, 26.29], [-5.82, 1.79, 26.22], [-3.76, -0.59, 25.15], [-1.23, -0.74, 25.1], [-5.28, 1.15, 23.84], [-2.76, 1.03, 23.73], [-1.99, 5.8, 22.67], [-3.24, -1.2, 22.57], [-3.3, 1.65, 21.27], [-5.55, 1.66, 20.13], [-3.86, -0.48, 20.09], [-1.32, -0.74, 20.27]], "relaxed_positions_A": [[-4.13, -0.79, 7.17], [-2.75, -1.59, 9.29], [-4.13, -0.79, 11.55], [-2.76, -1.6, 13.73], [-4.14, -0.8, 16.01], [-2.76, -1.57, 18.11], [-5.5, 1.59, 7.17], [-4.13, 0.79, 9.29], [-5.5, 1.59, 11.55], [-4.11, 0.79, 13.72], [-5.53, 1.56, 15.96], [-4.07, 0.88, 18.07], [-2.75, 1.59, 7.17], [-1.38, 0.79, 9.29], [-2.75, 1.59, 11.55], [-1.37, 0.79, 13.73], [-2.75, 1.64, 15.98], [-1.4, 0.84, 18.03], [-4.13, 3.97, 7.17], [-2.75, 3.18, 9.29], [-4.13, 3.97, 11.55], [-2.75, 3.18, 13.65], [-4.07, 3.95, 16.03], [-2.76, 3.33, 18.85], [-5.5, -3.18, 7.17], [-5.5, 3.18, 9.29], [-5.5, -3.18, 11.55], [-5.5, 3.17, 13.74], [-5.47, -3.15, 15.99], [-5.5, 3.14, 18.04], [-1.38, 3.97, 7.17], [-5.5, -1.59, 9.29], [-1.38, 3.97, 11.55], [-5.51, -1.59, 13.7], [-1.4, 3.91, 16.06], [-5.47, -1.56, 18.31], [-1.38, -0.79, 7.17], [-1.38, 5.56, 9.29], [-1.38, -0.79, 11.55], [-1.38, 5.54, 13.73], [-1.37, -0.79, 15.97], [-1.37, 5.49, 18.11], [-6.18, -0.63, 31.21], [-3.15, 4.21, 31.31], [-1.02, 1.75, 30.35], [-3.99, -3.16, 30.12], [-2.56, 3.53, 28.84], [-5.52, -1.39, 28.8], [-4.85, 3.39, 27.71], [-0.5, 1.15, 27.66], [-6.06, -0.76, 26.37], [-3.1, 4.15, 26.3], [-1.03, 1.77, 25.22], [-3.99, -3.15, 25.15], [-2.58, 3.55, 23.87], [-5.54, -1.37, 23.76], [-4.87, 3.31, 22.7], [-0.52, 1.18, 22.61], [-6.1, -0.7, 21.29], [-3.08, 4.12, 21.32], [-1.07, 1.87, 20.2], [-3.99, -2.95, 20.36], [-3.43, 1.76, 31.21], [-5.9, 1.83, 31.31], [-3.77, -0.63, 30.35], [-1.24, -0.78, 30.12], [-5.31, 1.15, 28.84], [-2.77, 1.0, 28.8], [-2.1, 5.77, 27.71], [-3.25, -1.23, 27.66], [-3.31, 1.62, 26.37], [-5.85, 1.77, 26.3], [-3.78, -0.62, 25.22], [-1.25, -0.77, 25.14], [-5.32, 1.16, 23.89], [-2.78, 1.0, 23.78], [-2.02, 5.79, 22.68], [-3.26, -1.23, 22.62], [-3.34, 1.61, 21.34], [-5.57, 1.63, 20.13], [-3.89, -0.49, 20.11], [-1.34, -0.75, 20.26]], "largest_force_eV_per_A": 0.059}, "run_times": ["structure search with the learned potential PET-MAD and D3 (82 atoms): 111 s on 16 vCPUs (AMD EPYC).", "r²SCAN+rVV10 relaxation of a slab in our DFT code, 3 runs (40 to 82 atoms): 72 to 414 s each on 16 vCPUs (AMD EPYC, Intel Xeon).", "r²SCAN+rVV10 single point of a slab in our DFT code, 3 runs (40 to 82 atoms): 21 to 479 s each on 16 vCPUs (AMD EPYC, Intel Xeon)."]}